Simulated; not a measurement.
{"material": "amorphous SiO₂/largely crystalline HfO₂ with an oxide layer of 75% Sr and 25% Nd", "family": "dipole layers between amorphous silica and largely crystalline hafnia", "design": {"dopant": "Nd", "codopant": "Sr", "share": 75}, "added_cations_1e14_per_cm2": {"Nd": 1.81, "Sr": 5.44}, "method": "Learned potentials made this structure. NEP89 quenched the two films, and PET-MAD relaxed them, and then, with every mass set to 25 u, melted the middle of the stack at 5000 K, held it at 3200 K for 4.5 ps, cooled it to 1400 K in 9 ps and then to 100 K, and relaxed it. r²SCAN in our DFT code at 500 eV (PAW, Γ point, dipole correction) then relaxed it for up to 12 steps, towards 0.12 eV/Å. Atoms tagged 0 stayed where the potentials put them, and those tagged 2 moved as one body. The undoped stacks' and crystalline oxides' values were calculated beforehand in our DFT code, with the same PAW files. A threshold shift is the vacuum step of a blank, which is the same stack with a layer of HfO₂, less this stack's. The learned potential is poor for open 4f shells, so it melted La in place of Nd, and only the DFT relaxation tells the two apart. There Nd is trivalent, with its 4f electrons held in the core, so their levels are left out of the gap.", "check_against_measurements": "This method missed its check: for six elements, differences between mean shifts were 0.32 V off, where 0.25 was allowed and predicting no change gives 0.44. That supports a large change's direction, and not its size. The other quantities are unchecked. No measured shift was compared for Nd. Measured with Sr alone, in other stacks: the most negative of five caps of unknown dose (Kirsch et al., Applied Physics Letters, 2008), whose shifts were 0.25 to 0.6 V in size (Sivasubramani et al., VLSI Symposium 2007).", "limits": "There is no silicon channel, gate metal or fixed charge, and the layer was put at the interface by hand. The potentials have no explicit long-range electrostatics. PET-MAD's energies favour large dipoles more than r²SCAN's do, so it probably exaggerates differences between layers. The slab's free faces can set its gap. The melt's height is fixed by an assumed volume for each oxide, which the added thickness mostly repeats.", "note": "This is one small glass. Its step scatters from glass to glass by 0.6 to 1.2 V, depending on the layer, so only the mean of many is a prediction. A state's shares are as our DFT code divides it among the atoms, and another division would give other shares.", "caution": "Some of these results are doubtful; see the notes after them.", "zero_of_the_shifts": "The blank only adds HfO₂ to HfO₂, which should shift nothing, yet its vacuum step lies 0.26 ± 0.05 V from that of the stack with no layer, for an unknown cause. So the zero of these shifts is unsure by about that much, and those from the blank were mostly more negative than the measured ones.", "threshold_shift_of_all_cells_V": {"mean": -0.955, "standard_error": 0.083, "cells": 128, "mean_from_the_stack_with_no_layer": -0.69}, "r2SCAN": {"vacuum_step_hafnia_less_silica_eV": 0.024, "slab_gap_eV": 3.381, "highest_filled_state_shares": {"O": 0.96, "Si": 0.0, "Hf": 0.04, "Sr": 0.0, "Nd": 0.0}, "lowest_empty_state_shares": {"O": 0.6, "Si": 0.31, "Hf": 0.02, "Sr": 0.07, "Nd": 0.0}, "threshold_shift_V": -1.882, "largest_force_left_eV_per_angstrom": 1.227, "dopants": {"Nd": {"effective_coordination_number": 6.57, "oxygen_bond_angstrom": 2.416, "share_of_its_oxygens_on_Si": 0.17, "share_of_its_oxygens_on_Hf": 0.83}, "Sr": {"effective_coordination_number": 5.71, "oxygen_bond_angstrom": 2.545, "share_of_its_oxygens_on_Si": 0.67, "share_of_its_oxygens_on_Hf": 0.41}}, "Si_O_Si_bridges": 41, "oxygens_on_one_Si": 14, "O_O_bonds": 0}, "structure_from_the_learned_potentials": {"cell_angstrom": [10.5, 10.5, 29.0], "elements": "O O Si O Si O O O O O Si Si O O O O O O O Si O O Si O O O O O Si O O O O Si O Si O Si O O Si O O O Si O O O Si O Si Si Si Si Si O O O O O O O O O Si Si Si Si O Si O Si Hf O O O Hf Hf O O O O O O Hf Hf O O O O O O O O O O O O O O O Hf Hf O O Hf Hf O O Hf Hf O O O Hf O O Hf Hf Hf O Hf O O O O O Hf O O Hf Hf O Hf O O O O Hf Hf O O Hf Hf Sr O Nd O Sr O Sr O Sr Nd Sr O O O Sr O O", "tags": "00010011011110000011101100110101000001010110010010111111110011111000000011221221212122212111122122222211211112222122112211212112221121111212111211111111111111111", "positions_angstrom": [[3.497, 2.172, 6.229], [4.709, 10.22, 8.556], [0.591, 2.062, 8.591], [7.297, 2.482, 9.117], [2.102, 1.363, 6.239], [1.678, 7.81, 5.131], [0.539, 2.285, 10.222], [3.528, 3.687, 11.706], [9.574, 1.588, 8.247], [8.667, 0.497, 10.42], [6.983, 3.94, 9.594], [9.021, 5.37, 11.231], [5.954, 4.17, 10.819], [1.025, 2.388, 5.574], [9.637, 4.157, 6.322], [4.038, 8.484, 5.783], [7.383, 0.137, 8.198], [5.687, 0.768, 6.389], [5.446, 7.721, 10.548], [4.664, 4.779, 11.546], [10.006, 6.352, 10.36], [10.448, 8.305, 8.864], [4.648, 1.034, 9.63], [8.423, 4.343, 10.185], [1.365, 6.654, 7.512], [8.922, 6.267, 7.942], [7.968, 7.944, 9.798], [2.462, 7.836, 9.807], [2.509, 8.99, 5.889], [0.928, 8.652, 15.202], [2.26, 10.498, 5.364], [3.222, 1.324, 10.487], [4.19, 7.248, 8.16], [8.236, 1.189, 9.066], [9.948, 6.637, 5.596], [6.011, 10.142, 7.53], [7.526, 5.428, 5.902], [4.1, 7.238, 9.756], [5.747, 3.474, 6.304], [2.578, 7.475, 13.721], [4.978, 2.168, 6.843], [7.794, 6.329, 11.77], [10.198, 4.421, 11.986], [4.911, 2.234, 8.486], [9.001, 5.64, 6.451], [6.241, 4.723, 15.164], [5.216, 6.1, 6.264], [1.629, 1.094, 7.787], [0.153, 2.742, 11.8], [0.963, 3.523, 7.951], [5.285, 5.879, 14.542], [9.261, 7.227, 9.177], [1.359, 8.61, 13.575], [3.178, 2.094, 12.004], [7.063, 7.776, 11.178], [3.83, 5.827, 10.54], [4.951, 5.487, 12.957], [1.607, 2.446, 12.474], [6.573, 4.87, 8.357], [2.074, 9.091, 7.442], [8.211, 3.655, 16.559], [5.73, 0.849, 10.749], [9.576, 1.858, 12.522], [4.093, 1.435, 13.1], [6.621, 3.793, 16.447], [6.244, 4.941, 6.75], [4.938, 7.596, 6.792], [1.471, 7.997, 8.437], [6.199, 8.6, 7.064], [1.042, 6.544, 5.912], [1.518, 5.007, 5.629], [0.704, 3.779, 6.348], [9.804, 8.84, 19.71], [7.877, 2.476, 19.563], [6.372, 6.371, 22.054], [9.872, 3.848, 21.864], [6.383, 9.037, 19.715], [8.121, 5.255, 22.346], [8.117, 9.134, 23.8], [10.007, 10.058, 17.973], [6.372, 3.846, 21.862], [8.093, 4.882, 20.203], [2.871, 6.37, 22.055], [1.269, 2.459, 19.867], [4.621, 5.256, 22.346], [1.12, 0.008, 22.332], [8.124, 6.696, 23.866], [8.127, 10.253, 20.161], [9.87, 1.127, 22.046], [1.963, 9.947, 12.982], [10.156, 7.567, 17.965], [9.986, 2.18, 18.119], [4.595, 2.54, 19.386], [4.619, 9.135, 23.804], [4.621, 6.695, 23.869], [1.17, 5.005, 20.272], [6.368, 9.099, 21.85], [4.619, 3.882, 23.815], [9.871, 6.373, 22.044], [4.619, 1.44, 23.86], [9.872, 9.102, 21.848], [6.372, 7.845, 23.436], [9.702, 8.727, 16.341], [4.609, 10.169, 20.252], [2.871, 9.096, 21.85], [6.496, 8.633, 16.049], [9.752, 3.532, 19.73], [2.089, 1.987, 17.09], [6.269, 9.898, 17.877], [1.12, 5.256, 22.345], [9.872, 7.843, 23.431], [1.122, 3.882, 23.817], [1.12, 1.439, 23.863], [4.685, 5.059, 20.185], [2.871, 7.845, 23.437], [2.87, 1.122, 22.044], [1.214, 7.725, 19.902], [2.478, 7.08, 15.799], [9.871, 2.589, 23.444], [6.371, 2.588, 23.442], [8.187, 10.001, 15.852], [1.081, 0.963, 18.493], [8.12, 3.881, 23.818], [10.163, 4.809, 18.275], [2.869, 3.846, 21.861], [5.915, 7.25, 17.395], [4.649, 7.697, 19.705], [4.619, 0.006, 22.33], [1.116, 6.694, 23.866], [6.37, 1.123, 22.048], [6.294, 3.616, 19.805], [2.923, 3.596, 19.798], [8.12, 1.44, 23.864], [2.942, 8.938, 19.728], [1.06, 10.25, 20.218], [6.055, 4.565, 17.884], [2.888, 7.414, 17.771], [1.12, 9.134, 23.802], [1.146, 6.176, 18.566], [8.121, 0.009, 22.331], [2.658, 10.113, 18.158], [8.291, 7.472, 15.963], [4.551, 6.191, 18.385], [2.871, 2.588, 23.44], [0.199, 10.169, 11.267], [3.951, 5.807, 15.496], [4.19, 0.895, 16.924], [6.013, 2.303, 16.51], [7.352, 0.855, 12.358], [0.255, 8.008, 12.579], [0.245, 3.575, 16.268], [7.02, 8.925, 12.24], [4.452, 9.546, 13.085], [7.981, 1.11, 17.658], [8.141, 6.077, 17.919], [2.864, 4.91, 18.282], [1.11, 5.892, 16.275], [4.948, 9.781, 15.428], [1.616, 6.109, 11.824], [5.817, 7.384, 14.523], [8.025, 7.827, 19.589]]}, "structure_after_r2SCAN": {"cell_angstrom": [10.5, 10.5, 29.0], "elements": "O O Si O Si O O O O O Si Si O O O O O O O Si O O Si O O O O O Si O O O O Si O Si O Si O O Si O O O Si O O O Si O Si Si Si Si Si O O O O O O O O O Si Si Si Si O Si O Si Hf O O O Hf Hf O O O O O O Hf Hf O O O O O O O O O O O O O O O Hf Hf O O Hf Hf O O Hf Hf O O O Hf O O Hf Hf Hf O Hf O O O O O Hf O O Hf Hf O Hf O O O O Hf Hf O O Hf Hf Sr O Nd O Sr O Sr O Sr Nd Sr O O O Sr O O", "tags": "00010011011110000011101100110101000001010110010010111111110011111000000011221221212122212111122122222211211112222122112211212112221121111212111211111111111111111", "positions_angstrom": [[3.497, 2.172, 6.229], [4.709, 10.22, 8.556], [0.591, 2.062, 8.591], [7.329, 2.495, 8.744], [2.102, 1.363, 6.239], [1.678, 7.81, 5.131], [0.531, 2.277, 10.218], [3.318, 3.508, 11.074], [9.574, 1.588, 8.247], [8.484, 0.794, 10.553], [7.01, 3.835, 9.487], [8.997, 5.262, 11.172], [5.949, 3.904, 10.696], [1.025, 2.388, 5.574], [9.637, 4.157, 6.322], [4.038, 8.484, 5.783], [7.383, 0.137, 8.198], [5.687, 0.768, 6.389], [5.424, 7.703, 10.573], [4.552, 4.515, 11.155], [9.996, 6.271, 10.336], [10.448, 8.305, 8.864], [4.637, 1.021, 9.593], [8.428, 4.183, 10.158], [1.365, 6.654, 7.512], [8.922, 6.267, 7.942], [8.011, 7.948, 9.818], [2.459, 7.777, 9.795], [2.509, 8.99, 5.889], [1.76, 8.609, 14.761], [2.26, 10.498, 5.364], [3.172, 1.112, 10.388], [4.19, 7.248, 8.16], [8.236, 1.189, 9.066], [9.948, 6.637, 5.596], [6.011, 10.142, 7.53], [7.526, 5.428, 5.902], [4.08, 7.206, 9.741], [5.747, 3.474, 6.304], [3.025, 7.508, 12.876], [4.978, 2.168, 6.843], [7.751, 6.215, 11.634], [10.124, 4.321, 11.983], [4.911, 2.234, 8.486], [9.001, 5.64, 6.451], [6.709, 4.225, 14.105], [5.216, 6.1, 6.264], [1.629, 1.094, 7.787], [0.104, 2.659, 11.761], [0.963, 3.523, 7.951], [5.69, 5.444, 13.873], [9.281, 7.206, 9.175], [1.748, 8.561, 13.095], [3.058, 2.033, 11.796], [7.057, 7.707, 11.176], [3.869, 5.704, 10.264], [4.654, 5.061, 12.654], [1.585, 2.553, 12.463], [6.573, 4.87, 8.357], [2.074, 9.091, 7.442], [8.76, 3.196, 15.428], [5.708, 0.867, 10.739], [9.647, 1.752, 12.61], [4.025, 1.565, 12.933], [7.168, 3.303, 15.396], [6.244, 4.941, 6.75], [4.938, 7.596, 6.792], [1.471, 7.997, 8.437], [6.199, 8.6, 7.064], [1.042, 6.544, 5.912], [1.518, 5.007, 5.629], [0.704, 3.779, 6.348], [10.282, 8.36, 18.608], [8.525, 2.012, 18.356], [6.905, 5.836, 20.91], [10.405, 3.313, 20.72], [6.938, 8.43, 18.524], [8.654, 4.721, 21.202], [8.65, 8.6, 22.655], [10.474, 9.62, 16.872], [6.904, 3.312, 20.718], [8.663, 4.409, 19.058], [3.404, 5.835, 20.911], [1.661, 1.931, 18.957], [5.154, 4.722, 21.202], [1.653, -0.527, 21.187], [8.657, 6.161, 22.722], [8.685, 9.71, 19.056], [10.403, 0.592, 20.902], [1.944, 9.944, 12.374], [10.717, 7.119, 16.83], [10.731, 1.764, 16.84], [5.29, 2.037, 18.393], [5.152, 8.601, 22.659], [5.154, 6.16, 22.725], [1.625, 4.451, 19.121], [6.901, 8.564, 20.706], [5.152, 3.347, 22.671], [10.404, 5.838, 20.9], [5.152, 0.905, 22.716], [10.404, 8.567, 20.704], [6.905, 7.31, 22.292], [10.243, 8.31, 15.241], [5.118, 9.71, 18.94], [3.404, 8.562, 20.705], [7.041, 8.328, 15.004], [10.38, 3.087, 18.58], [3.069, 1.798, 16.812], [7.051, 9.552, 16.822], [1.653, 4.721, 21.2], [10.404, 7.309, 22.287], [1.655, 3.347, 22.672], [1.653, 0.904, 22.718], [5.267, 4.53, 19.034], [3.404, 7.31, 22.292], [3.403, 0.588, 20.9], [1.663, 7.209, 18.911], [3.184, 6.934, 14.921], [10.404, 2.054, 22.3], [6.904, 2.054, 22.298], [8.779, 9.657, 14.632], [1.65, 0.497, 17.51], [8.652, 3.347, 22.674], [10.748, 4.388, 17.066], [3.402, 3.311, 20.716], [6.548, 7.057, 16.616], [5.145, 7.19, 18.751], [5.152, -0.528, 21.186], [1.649, 6.16, 22.722], [6.903, 0.588, 20.904], [6.938, 3.157, 18.709], [3.439, 2.999, 18.547], [8.653, 0.905, 22.72], [3.431, 8.42, 18.629], [1.601, 9.729, 19.091], [6.621, 4.108, 16.762], [3.369, 7.029, 16.926], [1.652, 8.6, 22.658], [1.675, 5.743, 17.541], [8.654, -0.525, 21.186], [3.139, 9.647, 17.032], [8.771, 7.093, 14.906], [5.108, 5.736, 17.361], [3.404, 2.054, 22.296], [-0.589, 9.873, 11.694], [4.666, 5.522, 15.122], [5.018, 0.342, 16.596], [6.618, 1.779, 15.321], [7.201, 1.096, 12.667], [0.334, 7.809, 12.703], [0.902, 3.238, 15.097], [7.245, 8.963, 12.128], [4.522, 9.728, 12.466], [8.71, 0.729, 16.47], [8.704, 5.63, 16.79], [3.374, 4.538, 17.244], [1.818, 5.668, 14.903], [5.392, 9.413, 14.645], [1.66, 5.814, 11.776], [6.232, 6.903, 13.685], [8.603, 7.269, 18.527]]}, "notes_on_the_results": {"known_limit": "Where our DFT code holds a lanthanide's 4f shell in the core, it uses pslibrary's PAW files with an added f projector. That projector was set by agreement with VASP, so a repeat in VASP isn't wholly independent. "}, "run_times": ["melt and quench of 2 cells with the learned potential PET-MAD, 64 runs (161 atoms): 1,930 to 5,712 s each on 4 vCPUs (AMD EPYC, Intel Xeon).", "r²SCAN relaxation in our DFT code, 128 runs (161 atoms): 146 to 1,354 s each on 16 vCPUs (AMD EPYC, Intel Xeon).", "HSE06 single point in our DFT code, 4 runs (161 atoms): 535 to 1,103 s each on 16 vCPUs (AMD EPYC, Intel Xeon)."]}